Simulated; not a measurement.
{"formula": "Tl3NpSb2Se6", "space_group": "C2/m", "property": "refractive index and optical absorption", "method": {"name": "r²SCAN+rVV10 by independent particles, moved to HSE06's gap, without excitons, local fields, phonons or spin–orbit coupling", "program": "dft", "known_error": "In our test on PbTe, whose gap spin–orbit coupling nearly closes, this method falsely made it a solar cell of 28% efficiency."}, "notes": ["Spin–orbit coupling, which is left out, splits a partly filled f shell, and may change the gap and this spectrum markedly.", "The onsets share the error of HSE06's gap. We have no test on such magnets, and in our tests on four magnetic dioxides of actinides HSE06 missed the measured gap by 0.3 eV on average.", "The remaining notes are on the crystal's structure and ground state.", "A partly filled 5f shell has several states in r²SCAN, and a calculation can end in one that is up to 0.1 eV per atom above the lowest, with another gap and another ranking of the magnetic orders.", "The ground state's moments on neptunium are the spins alone, without the orbital moments that spin–orbit coupling brings. The real moments on neptunium, and their order, may be quite different, or they may vanish.", "r²SCAN puts the filled 5f levels of neptunium too high and the empty ones too low, so the real gap may be much wider than r²SCAN's.", "The ground state's band edges weren't searched for again with spin–orbit coupling, so its gap with that may be too wide. The ground state's two gaps alone don't show whether spin–orbit coupling has inverted the bands.", "With spin–orbit coupling a gap in r²SCAN+rVV10 is usually too narrow, unless the bands are inverted, so it needn't be nearer the real one than the gap without.", "r²SCAN+rVV10 can choose the wrong magnetic order, or give one to a crystal that really has none."], "caution": "Some of these results are doubtful; see the notes after them.", "structure": {"cell": {"a": 7.266, "b": 12.569, "c": 7.974, "beta": 107.67}, "sites": [["Tl", "2a", 0, 0, 0], ["Tl", "4g", 0, 0.3362, 0], ["Np", "2d", 0, 0.5, 0.5], ["Sb", "4h", 0, 0.1663, 0.5], ["Se", "4i", 0.2312, 0, 0.7092], ["Se", "8j", 0.2404, 0.3311, 0.7131]], "relaxed_in": "r²SCAN+rVV10", "starting_structure": "a calculated one from the Alexandria database"}, "values": {"refractive_index_at_long_wavelengths": 3.57, "electronic_permittivity": 12.8, "refractive_index_at_589_nm": 4.61, "refractive_index_at_589_nm_by_polarisation": {"at 45° from b": 4.53, "another way at 45° from b": 4.56, "at 27° from a": 4.75}, "birefringence_at_long_wavelengths": 0.04, "birefringence_at_589_nm": 0.219, "abbe_number": null, "onset_of_direct_absorption_at_1_per_μm_eV": 1.58, "onset_above_band_gap_eV": 0.63, "onset_of_direct_absorption_at_10_per_μm_eV": 2.08, "direct_absorption_at_589_nm_per_μm": 11, "efficiency_of_an_ideal_solar_cell_0.5_μm_thick_by_direct_absorption_percent": 16.4}, "ground_state": {"method": "r²SCAN+rVV10", "program": "dft", "energy_above_hull_meV_per_atom": 8, "magnetic_order": "antiferromagnetic"}, "notes_on_the_results": {"notes": ["Spin–orbit coupling takes much of r²SCAN+rVV10's gap, so this spectrum, which lacks it, may be far from the real one.", "Every transition is moved up by 0.68 eV, which makes the least direct gap 1.32 eV, as in HSE06. The band gap in HSE06 is 0.95 eV, and without phonons nothing is absorbed between the two.", "The transition across r²SCAN+rVV10's least direct gap is forbidden or nearly so: its Kane energy 2|p|²/m is under 0.01 eV. The first transition at that point whose mean Kane energy is 1 eV or more lies 0.49 eV higher.", "The polarisations' onsets lie close together: their spread, from where one reaches 1 per μm to where all do, is 0.07 eV.", "Up to 8 eV, the mean ε₂, smoothed by 0.1 eV, has a peak of 23 at 3.7 eV.", "Light of 589 nm lies above the direct gap, so the index there is the real part of a complex one, which we haven't tested and which can change fast with the wavelength. The mean index rises by 0.3232 from 656 to 486 nm, for an Abbe number of 11.2, which doesn't count, since the crystal absorbs at or near those wavelengths.", "Sunlight (AM1.5G) offers 51.1 mA/cm² above the band gap of 0.95 eV, of which a film 500 nm thick on a mirror, with no reflection at its front, absorbs 27.6 by direct transitions. With only the radiative loss of a perfect absorber with that gap, a film's efficiency would be 16.4%. With so indirect a gap a real film also absorbs with a phonon's help, as silicon does, and could be far more efficient. That is as uncertain as the absorption near the edge.", "The shift exceeds the gap that it corrects, so the strength of the absorption near the edge is uncertain. Where that absorption is strong, the index is uncertain too, even at long wavelengths. In a magnet one shift for all transitions is crude, and those within an ion's own shell, which colour many such crystals, are missing. Its magnetic order, with its orbitals, has less symmetry than the given structure, and so adds to any difference between polarisations. Domains, or warmth, would average that part out. With Tl and Np, spin–orbit coupling could lower the edge by anything from almost nothing to about 1.2 eV, and no value from this spectrum is corrected for that. If p, d or f levels of Tl, Np and Sb form a band edge, spin–orbit coupling mixes them, which can brighten a weak or forbidden transition, though not one that parity forbids. r²SCAN+rVV10 misplaces the f levels of Np, so the transitions from or to them are unreliable."]}, "run_times": {"this_property": ["HSE06 single point with band energies, 2 runs (24 atoms, 12 k-points, bands at 7 k-points, spin-polarised): 18 to 34 min each on 32 vCPUs (Intel Xeon).", "PBEsol+U single point, 2 runs (24 atoms, 4 k-points, spin-polarised): 42 s to 6.1 min each on 4 vCPUs (Intel Xeon).", "PBEsol+U search for the lowest filling of the orbitals (24 atoms, 4 k-points, spin-polarised, light settings): 10 min on 4 vCPUs (Intel Xeon).", "r²SCAN+rVV10 single point with independent-particle optics, 2 runs (24 atoms, 60 k-points, spin-polarised): 11 min (1 k-point for the optics, 62 empty bands) and 2.2 h (146 empty bands, k·p interpolation between the k-points) on 16 vCPUs (Intel Xeon).", "Together these used 67 vCPU-hours."]}}